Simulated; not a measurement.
{"formula": "C9H10ClNO2", "space_group": "P-1", "property": "effective masses", "method": {"name": "r²SCAN+rVV10 without spin–orbit coupling or phonons, as the bare bands' conductivity masses, averaged over each edge's carriers at 300 K", "program": "The DFT code and BoltzTraP2 26.3.1"}, "notes": ["A carrier's mass is the harmonic mean over directions.", "The distance to the next band is the least at one k-point, among the states within 0.1 eV of the edge.", "A density-of-states mass gives the effective density of states at 300 K, and can lie under the conductivity mass where a band isn't parabolic.", "Values are capped at 50 mₑ. A heavier mass is only rough, and the interpolation's noise can make it far too light.", "Coordinates of k are in the reciprocal axes of the conventional cell.", "The remaining notes are on the crystal's structure and ground state.", "In a crystal of molecules, the gap in r²SCAN+rVV10 was typically 35 to 45% narrower than by G₀W₀ in our tests."], "structure": {"cell": {"a": 7.085, "b": 8.17, "c": 8.444, "alpha": 78.08, "beta": 85.39, "gamma": 66.03}, "sites": [["C", "2i", 0.1402, 0.1866, 0.2067], ["C", "2i", 0.1624, 0.0079, 0.2124], ["C", "2i", 0.2215, 0.8838, 0.3552], ["C", "2i", 0.2299, 0.1205, 0.4835], ["C", "2i", 0.2576, 0.9361, 0.4949], ["C", "2i", 0.264, 0.1825, 0.6187], ["C", "2i", 0.3196, 0.814, 0.6435], ["C", "2i", 0.3208, 0.0585, 0.7637], ["C", "2i", 0.3488, 0.8763, 0.7749], ["H", "2i", 0.0953, 0.2913, 0.0984], ["H", "2i", 0.1325, 0.9689, 0.1052], ["H", "2i", 0.1635, 0.3685, 0.3238], ["H", "2i", 0.2391, 0.7443, 0.361], ["H", "2i", 0.2875, 0.3777, 0.6971], ["H", "2i", 0.309, 0.4635, 0.9371], ["H", "2i", 0.3428, 0.673, 0.6524], ["H", "2i", 0.3467, 0.105, 0.8678], ["H", "2i", 0.3956, 0.7834, 0.8901], ["H", "2i", 0.523, 0.4009, 0.8508], ["O", "2i", 0.2426, 0.3557, 0.5967], ["O", "2i", 0.3879, 0.3934, 0.8547], ["N", "2i", 0.1729, 0.2368, 0.338], ["Cl", "2i", 0.1758, 0.5969, 0.1319]], "relaxed_in": "r²SCAN+rVV10", "starting_structure": "a measured one from the Crystallography Open Database"}, "values": {"electron_mass_mₑ": 11, "electron_masses_by_direction_mₑ": {"at 24° from a": 7.8, "at 17° from [10−1]": 8.9, "at 10° from the normal to the ac plane": 46}, "electron_density_of_states_mass_mₑ": 7.6, "effective_density_of_conduction_states_at_300_K_per_cm3": 5.3e+20, "conduction_bottom_at": "zone-boundary point k = (0, 0.5, 0)", "distance_to_the_next_conduction_band_eV": 0.23, "hole_mass_mₑ": 11, "hole_masses_by_direction_mₑ": {"at 18° from [1−10]": 5.7, "at 9° from [110]": 13, "normal to the ab plane": "over 50"}, "hole_density_of_states_mass_mₑ": 8.2, "effective_density_of_valence_states_at_300_K_per_cm3": 5.9e+20, "valence_top_at": "Γ", "distance_to_the_next_valence_band_eV": 0.09}, "ground_state": {"method": "r²SCAN+rVV10", "program": "dft", "energy_above_hull_meV_per_atom": 170, "magnetic_order": "none"}, "notes_on_the_results": {"notes": ["Holes, whose edge lies at Γ: 5.66 mₑ at 18° from [1−10], 12.9 at 9° from [110] and 79 normal to the ab plane, with a harmonic mean of 11.3. Their density-of-states mass, with all bands and valleys, is 8.21 mₑ. At the edge's own wavevector, the next band lies 0.34 eV lower. Among the states within 0.1 eV of the edge, that vertical distance falls to about 0.09 eV."], "on_the_method": {"known_error": "We have no test on crystals of molecules or on bands as narrow as its electrons' and holes', whose masses depend strongly on the functional, and whose real carriers often hop as small polarons."}}, "run_times": {"this_property": ["r²SCAN+rVV10 single point with band energies, 4 runs (46 atoms, 24 k-points): from 17 s (bands at 71 k-points) to 31 s (bands at 320 k-points) on 16 vCPUs (AMD EPYC), summing to 98 s.", "BoltzTraP2, band interpolation and Boltzmann transport (46 atoms, 4 bands, 305 irreducible k-points): 3 s on 4 vCPUs (AMD EPYC).", "Together these used 26 vCPU-minutes."]}}